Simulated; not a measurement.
{"formula": "CsBa2Co2F11", "space_group": "I-4m2", "property": "band gap", "method": {"name": "HSE06, without phonons or spin–orbit coupling", "program": "dft", "known_error": "In our tests on 44 magnetic insulators of 3d metals, HSE06 missed the measured gap, mostly an edge of absorption, by 0.7 eV on average, and was usually too wide."}, "notes": ["Excitations within a partly filled d shell can absorb light far below this gap.", "Coordinates of k are in the reciprocal axes of the conventional cell.", "The remaining notes are on the crystal's structure and ground state.", "r²SCAN+U can choose the wrong magnetic order, or give one to a crystal that really has none.", "With a U, an order of the d orbitals can distort a crystal far more than it really does."], "structure": {"cell": {"a": 5.939, "c": 15.53}, "sites": [["Cs", "2a", 0, 0, 0], ["Ba", "2c", 0, 0.5, 0.25], ["Ba", "2d", 0, 0.5, 0.75], ["Co", "4e", 0, 0, 0.3762], ["F", "2b", 0, 0, 0.5], ["F", "4e", 0, 0, 0.2498], ["F", "16j", 0.2232, 0.2278, 0.3665]], "relaxed_in": "r²SCAN+U (U = 2.3 eV on Co)", "starting_structure": "a calculated one, made by putting other elements into a structure from the Materials Project or the Crystallography Open Database and relaxing it with the learned potential PET-OMat"}, "values": {"band_gap_eV": 4.14, "gap_type": "direct", "valence_top_at": "Γ", "conduction_bottom_at": "Γ", "least_direct_gap_eV": 4.14, "sizes_of_the_largest_moments_within_atomic_spheres_μB": {"Co": 3.19, "F": 0.11}}, "ground_state": {"method": "r²SCAN+U", "program": "dft", "energy_above_hull_meV_per_atom": 0, "band_gap_eV": 2.52, "magnetic_order": "antiferromagnetic"}, "notes_on_the_results": {"notes": ["The valence bands are as high at a point near k = (0.13, 0, 1), to within 0.01 eV.", "The remaining notes are on the crystal's structure and ground state.", "The crystal's structure is within 0.1 Å of space group I4/mmm.", "The crystal's relaxation began in space group I4/mmm with 16 atoms in the primitive cell, and didn't keep that symmetry."]}, "run_times": {"this_property": ["HSE06 single point with band energies (16 atoms, 32 k-points, bands at 5 k-points, spin-polarised): 75 s on 16 vCPUs (Intel Xeon)."]}}